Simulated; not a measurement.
{"formula": "SiAs4Se8", "space_group": "F-43m", "property": "point defect", "of": {"defect": "P on Si's site"}, "method": {"name": "DD-RSH-CAM supercell at one k-point, with the atoms held where r²SCAN+rVV10 left them after a search in PBEsol, and corrected for its size", "program": "VASP 6.6.1, with our DFT code for the band gap and the permittivities, our DFT code for the step to the valence-band top, and pydefect 0.10.1 for the correction", "known_error": "Seventeen donors' levels were 0.19 eV from measured ones on average, but the six deeper than 0.1 eV were 0.4 off and the worst 1.7. Any check of this hybrid's levels against measurement, here or in the notes, used r²SCAN's step from the supercell's highest filled level to the valence-band top. None was repeated with the hybrid's own step, which is used here. That step is calculated in our DFT code, and is taken to be the same in VASP."}, "notes": ["Charges from +1 to −1 were calculated, in a supercell of 52 atoms whose images lie 10.9 Å apart. There, at one mean-value k-point, away from Γ, VASP relaxed nine defect structures with PBEsol, and then, with r²SCAN+rVV10, the best at each charge that the defect held. A relaxation stops, often at its first step in the second functional, once it is predicted to gain under 4 meV more in the first or 8 meV in the second, and that gain is counted. One that runs out of steps may have up to 50 meV left. The size correction (after Kumagai and Oba) uses a static permittivity of 28.", "Only the nearest neighbours are listed, so longer bonds may be left out."], "caution": "The crystal's structure or ground state is in some doubt; see the notes after the results.", "values": {"host_band_gap_eV": 1.0, "stable_charges": [1, -1], "transition_levels": [{"charges": "+1/-1", "above_valence_band_eV": 0.7, "below_conduction_band_eV": 0.3}]}, "structure": {"cell": {"a": 10.911}, "sites": [["Si", "4a", 0, 0, 0], ["As", "16e", 0.3853, 0.3853, 0.3853], ["Se", "16e", 0.1207, 0.1207, 0.1207], ["Se", "16e", 0.6193, 0.6193, 0.6193]], "relaxed_in": "r²SCAN+rVV10", "starting_structure": "a calculated one from the Open Quantum Materials Database"}, "ground_state": {"method": "r²SCAN+rVV10", "program": "our DFT code", "energy_above_hull_meV_per_atom": 49, "magnetic_order": "none"}, "notes_on_the_results": {"notes": ["VASP then ran DD-RSH-CAM on three of the defect's structures and on the perfect cell, with the atoms held. Those are the states that were stable in r²SCAN or might become so, and the hybrid hasn't tested any other charge. The valence-band top is the perfect cell's highest level, moved by DD-RSH-CAM's own step from its k-point to the true top, and the gap of 1.0 eV is DD-RSH-CAM's by our DFT code. The step from the perfect cell's highest filled level to the valence-band top is 0.39 eV, by two DD-RSH-CAM runs in our DFT code on r²SCAN+rVV10's structures: the perfect supercell at its one k-point, and the crystal's own cell on a k-mesh. Having only one k-point shifts that level, usually downwards through the exact exchange, and counting the step from it cancels that error. DD-RSH-CAM's share of exact exchange falls from 100% at short range to 8% at long range, which is the inverse of the crystal's electronic permittivity, and is half way between at 0.4 Å.", "As the Fermi level rises through the gap, the defect's charge goes from +1 to −1. (+1/−1) lies 0.70 eV above the valence-band top and 0.30 eV below the conduction-band bottom. It takes more than one electron at once (negative U), and there the charge 0 lies 0.30 eV higher by a hydrogen-like estimate.", "Counting from the valence-band top, the study from r²SCAN+rVV10's energies, in HSE06's gap of 1.0 eV, has (+1/−1) at 0.54 eV. That puts (+1/−1) 0.49 eV below HSE06's conduction-band bottom.", "At a charge of +1, it has 4 Se at 2.22 Å, where Si had 4 Se at 2.28 Å. At a charge of −1, it has 3 Se at 2.28 to 2.31 Å, where Si had 4 Se at 2.28 Å (of which 1 Se is now 4.33 Å away), and lies 1.9 Å off the site.", "The remaining notes are on the crystal's structure and ground state.", "At its size, the gap in r²SCAN+rVV10 is typically 20 to 40% too narrow, by our tests, and can be under half the real one."]}, "run_times": {"this_property": ["Our DFT code, r²SCAN DFPT permittivity and Born charges with their ground state (13 atoms, 4×4×4 k-mesh, 6×6×6 k-mesh for the density and further k-points of its own for the field's response): 38 s on 16 vCPUs (AMD EPYC).", "Our DFT code, RPA@r²SCAN dielectric matrix at one q-point with its ground state (13 atoms, 1 k-point, 1,355 empty bands, 150 eV screening cutoff): 23 s on 16 vCPUs (Intel Xeon).", "Our DFT code, DD-RSH-CAM single point (13 atoms, 4×4×4 k-mesh): 63 s on 16 vCPUs (AMD EPYC).", "Our DFT code, r²SCAN single point, 2 runs (13 atoms): 17 s (5×5×5 k-mesh) and 18 s (3×3×3 k-mesh) on 4 vCPUs (Intel Xeon Platinum 8259CL).", "Our DFT code, r²SCAN single point with band energies, 2 runs (13 atoms, 4×4×4 k-mesh): 17 s (bands at 21 k-points) and 30 s (bands at 34 k-points) on 4 vCPUs.", "Our DFT code, HSE06 single point (13 atoms, 4×4×4 k-mesh): 64 s on 16 vCPUs (AMD EPYC).", "Our DFT code, r²SCAN single point with band energies (13 atoms, 4×4×4 k-mesh, bands at 4 k-points): 14 s on 4 vCPUs (AMD EPYC).", "Our DFT code, r²SCAN DFPT Γ-point phonons, permittivity and Born charges with their ground state (13 atoms, 4×4×4 k-mesh, 6×6×6 k-mesh for the density and further k-points of its own for the field's response): 80 s on 16 vCPUs (AMD EPYC).", "pydefect, finite-size charge corrections, 17 runs: 2 to 3 s each on 4 vCPUs (AMD EPYC), summing to 38 s.", "Our DFT code, DD-RSH-CAM single point of the perfect supercell for the step to the valence-band top (52 atoms, 1 k-point): 52 s on 16 vCPUs (Intel Xeon).", "Our DFT code, DD-RSH-CAM single point with band edges for the step to the valence-band top (13 atoms, 80 k-points): 2.4 min on 16 vCPUs (Intel Xeon).", "Its runs, timed or not, include those on the perfect crystal, and the semilocal search for the defect's structures."]}}